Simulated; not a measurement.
{"formula": "MgFe4(PO4)4", "space_group": "P1", "property": "refractive index and optical absorption", "method": {"name": "r²SCAN+U by independent particles, moved to HSE06's gap, without excitons, local fields, phonons or spin–orbit coupling", "program": "dft", "known_error": "We have no test on magnets, and in our tests on 54 other crystals with direct gaps over 1.2 eV, it missed the refractive index measured below the gap by 3% on average."}, "notes": ["In a magnet one shift for all transitions is crude, and those within an ion's own shell, which colour many such crystals, are missing.", "The onsets share the error of HSE06's gap. In our tests on 44 magnetic insulators of 3d metals, HSE06 missed the measured gap, mostly an edge of absorption, by 0.7 eV on average, and was usually too wide.", "The remaining notes are on the crystal's structure and ground state.", "In our tests on oxides, the gap in r²SCAN with a U missed measured ones by 0.5 eV on average, and was about as often too wide as too narrow.", "r²SCAN+U can choose the wrong magnetic order, or give one to a crystal that really has none."], "caution": "Some of these results are doubtful; see the notes after them.", "structure": {"cell": {"a": 5.056, "b": 6.955, "c": 9.693, "alpha": 87.66, "beta": 84.06, "gamma": 87.51}, "sites": [["Mg", "1a", -0.0198, 0.0016, 0.0116], ["Fe", "1a", 0.1325, 0.5196, 0.5055], ["Fe", "1a", 0.4842, 0.0347, 0.2197], ["Fe", "1a", 0.6108, 0.0107, 0.6626], ["Fe", "1a", 0.905, 0.4915, 0.0433], ["P", "1a", 0.111, 0.7652, 0.7596], ["P", "1a", 0.4665, 0.2574, 0.9267], ["P", "1a", 0.6702, 0.2876, 0.412], ["P", "1a", 0.9911, 0.7523, 0.2567], ["O", "1a", 0.0446, 0.5797, 0.6931], ["O", "1a", 0.0391, 0.7508, 0.9173], ["O", "1a", 0.0211, 0.7486, 0.414], ["O", "1a", 0.102, 0.5628, 0.1973], ["O", "1a", 0.142, 0.929, 0.1876], ["O", "1a", 0.1646, 0.2498, 0.9761], ["O", "1a", 0.4092, 0.7999, 0.7229], ["O", "1a", 0.4951, 0.4618, 0.4624], ["O", "1a", 0.5022, 0.2222, 0.7692], ["O", "1a", 0.557, 0.0971, 0.4791], ["O", "1a", 0.6768, 0.2659, 0.2554], ["O", "1a", 0.5812, 0.446, 0.9574], ["O", "1a", 0.6062, 0.0854, 0.0024], ["O", "1a", 0.7065, 0.7883, 0.2196], ["O", "1a", 0.9481, 0.3076, 0.4595], ["O", "1a", 0.9581, 0.9444, 0.7037]], "relaxed_in": "r²SCAN+U (U = 2.5 eV on Fe)", "starting_structure": "a calculated one from the Materials Project"}, "values": {"refractive_index_at_long_wavelengths": 1.7, "electronic_permittivity": 2.88, "refractive_index_at_589_nm": 1.7, "refractive_index_at_589_nm_by_polarisation": {"at 41° from a": 1.66, "nearly perpendicular to the ac plane": 1.69, "at 36° from c": 1.75}, "birefringence_at_long_wavelengths": 0.035, "birefringence_at_589_nm": 0.095, "abbe_number": null, "onset_of_direct_absorption_at_1_per_μm_eV": 2.01, "onset_above_band_gap_eV": 0.04, "onset_of_direct_absorption_at_10_per_μm_eV": 4.11, "direct_absorption_at_589_nm_per_μm": 0.56, "efficiency_of_an_ideal_solar_cell_0.5_μm_thick_by_direct_absorption_percent": 7.4}, "ground_state": {"method": "r²SCAN+U", "program": "dft", "energy_above_hull_meV_per_atom": 75, "magnetic_order": "antiferromagnetic"}, "notes_on_the_results": {"notes": ["Every transition is moved up by 0.59 eV, which makes the least direct gap 1.97 eV, as in HSE06. That is also its band gap.", "The transition across r²SCAN+U's least direct gap is forbidden or nearly so: its Kane energy 2|p|²/m is under 0.01 eV. No transition at that point up to 3.0 eV higher has a mean Kane energy of 1 eV.", "Some polarisation reaches 1 per μm at 2.00 eV, but from 2.13 to 2.58 eV none does, and only at 3.69 eV do they all. The first polarisation lies at 25° from b and the last at 31° from a, 55° apart. In between, the strongest absorption falls back to 0.00 per μm, at 2.84 eV.", "Up to 9 eV, the mean ε₂, smoothed by 0.1 eV, has peaks of 1.2 at 4.3 eV, 1.2 at 4.7 eV and 1.2 at 6.5 eV.", "Light of 589 nm lies above the direct gap, so the index there is the real part of a complex one, which we haven't tested and which can change fast with the wavelength. The mean index rises by 0.0225 from 656 to 486 nm, for an Abbe number of 31.2, which doesn't count, since the crystal absorbs at or near those wavelengths.", "Sunlight (AM1.5G) offers 15.2 mA/cm² above the band gap of 1.97 eV, of which a film 500 nm thick on a mirror, with no reflection at its front, absorbs 4.9. With only the radiative loss of a perfect absorber with that gap, a film's efficiency would be 7.4%.", "A weaker band lies below the main absorption, and the onset at 1 per μm may be either's.", "The remaining notes are on the crystal's structure and ground state.", "The crystal's relaxation moved far from the starting structure."]}, "run_times": {"this_property": ["HSE06 single point with band energies (50 atoms, 12 k-points, bands at 7 k-points, spin-polarised): 4.7 min on 32 vCPUs (Intel Xeon).", "r²SCAN+U single point with independent-particle optics (50 atoms, 60 k-points, 30-point k-mesh for the optics, 376 bands, k·p interpolation between the k-points, spin-polarised): 5.3 min on 16 vCPUs (Intel Xeon).", "r²SCAN+U single point with independent-particle optics (50 atoms, 60 k-points, 1 k-point for the optics, 103 empty bands, spin-polarised): 19 min on 16 vCPUs (Intel Xeon).", "Together these used 9.0 vCPU-hours."]}}